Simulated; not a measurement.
{"formula": "AlRuO4", "space_group": "P2_1/c", "property": "magnetic ground state among collinear orders", "method": {"name": "r²SCAN", "program": "dft", "known_error": "On insulators without a U in our tests, it told rightly whether a magnet has a net moment or is an antiferromagnet in 124 of 135, missed measured ordered moments by 0.4 μB on average, and gave an order to 9 of 22 that really have none. Its competing phases and elements may have used one too. Put on one zero, their energies agreed within 0.13 meV per atom in nine of ten, but about one magnetic run in fifty ended in another state."}, "notes": ["The moments are spins alone, and a site's is that within a sphere whose radius is about 0.4 of its atom's shortest bond. That holds only a third to three quarters of a 4d or 5d ion's spin.", "A label such as O1 counts that element's sites, in the structure's order."], "caution": "Some of these results are doubtful; see the notes after them.", "structure": {"cell": {"a": 5.343, "b": 4.494, "c": 5.358, "beta": 114.04}, "sites": [["Al", "2a", 0, 0, 0], ["Ru", "2d", 0.5, 0, 0.5], ["O", "4e", 0.1496, 0.1974, 0.3457], ["O", "4e", 0.3424, 0.692, 0.6477]], "relaxed_in": "r²SCAN", "starting_structure": "a calculated one from the Alexandria database"}, "values": {"magnetic_order": "antiferromagnetic", "kind_of_order_is_decided_in_this_method": true, "net_moment_μB_per_formula_unit": 0.0, "site_moments_μB": {"Ru": [1.4, -1.4], "O1": [0.18, -0.18], "O2": [0.06, -0.06]}, "list_of_orders": [{"order": "the ground state's order (spins opposed in all of the Ru–Ru pairs at 3.51 Å, none at 4.50 Å, all at 5.35 Å, none at 5.38 Å and none at 5.40 Å)", "energy_meV_per_magnetic_atom": -164}, {"order": "spins opposed in all of the Ru–Ru pairs at 3.51 Å, none at 4.50 Å, none at 5.35 Å, none at 5.38 Å and all at 5.40 Å", "energy_meV_per_magnetic_atom": -157}, {"order": "spins opposed in half of the Ru–Ru pairs at 3.51 Å, all at 4.50 Å, all at 5.35 Å, none at 5.38 Å and half at 5.40 Å", "energy_meV_per_magnetic_atom": -110}, {"order": "spins opposed in half of the Ru–Ru pairs at 3.51 Å, none at 4.50 Å, all at 5.35 Å, all at 5.38 Å and half at 5.40 Å", "energy_meV_per_magnetic_atom": -105}, {"order": "parallel spins", "energy_meV_per_magnetic_atom": 0}]}, "ground_state": {"method": "r²SCAN", "program": "dft", "energy_above_hull_meV_per_atom": 7}, "notes_on_the_results": {"notes": ["By their coarse meshes of k-points, the list's energies can be several meV off.", "The crystal lies 7 meV per atom above another structure of this formula, one from our own calculations in space group I4_1md.", "Spins are opposed in all of the Ru–Ru pairs at 3.50 Å and in none at 4.49 Å. The spins form alternating (1 0 −2) layers, 2.7 Å apart.", "This is the lowest state found from 11 collinear starts. The list's distances and energies, per Ru, are from rougher runs with fewer k-points, on the structure relaxed from parallel spins. With the two compared states relaxed and with the full k-points, this state lies 166 meV per Ru below parallel spins. The list leaves out further states, from −102 up. In the list, the state at 0 is a metal.", "Without a U, the gap in r²SCAN of a compound with moments on an open d shell can be several times too narrow.", "The ground state leaves out spin–orbit coupling, which is strong on Ru, and can change or remove the moments, and with them the order and any gap."]}}